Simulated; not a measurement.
{"fragment": "HfH(cyclo[CCHCHCHCH])(NH)Cl", "formula": "HfC5H6NCl", "face": "HfN(100)", "about": "Part of a network of reactions for the thermal atomic layer deposition of HfN on itself. The slab was cut from the crystal at rev-vdW-DF2's lattice (a = 4.529 Å), and is 6.9 Å thick, with its lowest 50% of atoms held and Hf and N outermost. In rev-vdW-DF2 it had the lowest surface energy of 6 endings with the film's own formula, of 6 low-index faces that aren't polar, each in its smallest cell. In rev-vdW-DF2's tests of this slab with Cl, CO and an adatom, a finer k-mesh than the energies' moved an energy of adsorption by up to 0.02 eV (1.1%), a wider cell (where the site was the same) by 0.01 eV (0.6%), and more held layers by 0.07 eV (3.0%), where the percentages are of those energies' mean size. Its low work function can bring the program's warning of density in the vacuum, but 7.5 Å more vacuum moved the energies of NH₃, NH₂ and Br by at most 0.001 eV (0.1% of their binding). Vibrations are taken on a rigid slab, so by the reduced mass the stretch of a bond to one of its N, other than H's, can be a quarter or more too low.", "method": "Plane-wave PAW DFT. rev-vdW-DF2 made the structures and vibrations, from starts that learned potentials proposed, and r²SCAN+rVV10, optB88-vdW and RPBE are single points on those structures. optB88-vdW is close kin to rev-vdW-DF2, so their agreement shows little, and RPBE has no dispersion, so it binds large fragments too weakly. A star marks what is adsorbed. Each fragment is alone in its cell on a clean face, where a film that grows is crowded and rough. Energies are electronic, with no zero-point energy unless they say so. The slab is Hf40N40, with its lowest 40 atoms held, in a cell of 1.03 nm² by 25 Å, with a dipole correction. Its k-mesh is 2×2 shifted for structures and 3×3 for energies, which are extrapolated from a Gaussian smearing of 0.2 eV. Each energy had a search for lower electronic states. rev-vdW-DF2's also tested for a magnet, and the other methods have spin only where it found one. Free molecules and solids were relaxed in rev-vdW-DF2 too, in cells and meshes of their own, and each method has one cutoff for them and the slab. Atoms count as bonded within 1.22 times the sum of their covalent radii plus 0.1 Å, and hollows of different stacking aren't told apart. Wavenumbers are with the slab held still, so by the reduced mass the stretch of a bond to one of its atoms is too low, by up to about half where that atom is much the lighter.", "search": "The learned potential PET-MAD relaxed 112 starts, which were made by docking it at random sites. It then tried 96 changes to the lowest. Another learned potential relaxed 144 more starts. DFT relaxed 2 of the proposed structures.", "known_errors": ["Against 9 binding energies of H, O and small molecules on Ru, Rh and Ir, derived from measurements, the mean absolute error was 0.33 eV (29% of the mean size) in rev-vdW-DF2, 0.49 (43%) in r²SCAN+rVV10, 0.33 (29%) in optB88-vdW and 0.29 (25%) in RPBE. In rev-vdW-DF2, all of them were too strong. RPBE's error is mostly that of NH₃ and two alkanes, which it binds too weakly or not at all. In rev-vdW-DF2, 7 differences between them of over 0.2 eV (0.61 on average) were 25% off, and 100% had the right sign. So rev-vdW-DF2 missed our pass mark (0.2 eV and 25%, with differences under 50% off and 85% right in sign). Trends between faces are barely tested. No measured case had a halogen, a precursor or a large ligand, or was on Mo or a compound.", "In all 26 whole reactions that were checked against tabulated enthalpies (of metal halides, carbonyls and RuO₄), all four methods put the way from the gaseous precursor to the film too far uphill, by a mean 1.6 to 1.9 eV a molecule (47% to 57% of the mean size). Their spread doesn't show this error, and how it's shared among the steps is unknown.", "A random 75 early fragments were searched again, about three times as hard and from another seed. In rev-vdW-DF2 that found a state over 0.1 eV lower (3% of a mean formation energy) in 6 of them, by at most 0.8 eV. The larger ones among them had had about 50 to 65 starts on PET-MAD, where later ones have 112."], "first_starts_that_became_something_else_on_PET-MAD": {"HfCp(NH)Cl*": 3, "HfH(cyclo[CCHCHCHCH])(NH)* + Cl*": 2, "HfH(cyclo[CCHCHCHCH])Cl* + NH*": 1}, "formation_energy_eV": {"reaction": "Hf(solid) + 5 CH4(g) + HCl(g) + NH3(g) → HfH(cyclo[CCHCHCHCH])(NH)Cl* + 9 H2(g)", "rev-vdW-DF2": -0.43, "r²SCAN+rVV10": -0.59, "optB88-vdW": -0.96, "RPBE": 2.11, "range": "3.07 eV, 300% of their mean size (0.53 eV without RPBE)", "signs": "differ, but only by RPBE's"}, "in_rev-vdW-DF2": {"bonded": "Hf to 4 Hf and 1 N; C to 1 Hf; Cl to 1 Hf; H to 1 Hf; N to 1 Hf", "bonds_to_the_slab_Å": {"Hf1–N(s)": [2.11], "Hf1–Hf(s)": [3.07, 3.09, 3.23, 3.36], "C2–Hf(s)": [2.38], "Cl11–Hf(s)": [2.63], "H12–Hf(s)": [2.01], "N13–Hf(s)": [2.11]}, "own_bonds_Å": {"Hf1–C2": 2.3, "C2–C3": 1.46, "C3–C5": 1.41, "C5–C7": 1.42, "C2–C9": 1.46, "C7–C9": 1.42, "Hf1–Cl11": 2.6, "Hf1–H12": 2.12, "Hf1–N13": 2.0}, "bader_charge_e": -1.6, "bader_charges_e": {"Hf1": 2.06, "C2": -0.68, "C3": -0.16, "C5": -0.12, "C7": -0.13, "C9": -0.18, "Cl11": -0.73, "N13": -1.45}, "work_function_eV": {"clean": 2.87, "with_it": 3.61}, "d_band_centre_of_the_bonded_atoms_when_clean_eV": 1.44, "largest_move_of_a_slab_atom_Å": 0.26, "wavenumbers_cm-1": "70 75 87 103 145 156 166 172 194 213 227 244 309 387 430 564 589 594 603 636 717 736 809 816 832 841 984 1013 1033 1035 1084 1104 1238 1264 1315 1380 1389 3056 3060 3079 3094 3418", "poses_and_their_eV_above_it_on_the_structures_mesh": [["Hf to 4 Hf and 1 N; C to 1 Hf; Cl to 1 Hf; H to 1 Hf; N to 1 Hf", 0.0], ["Hf to 4 Hf and 1 N; C to 1 Hf; Cl to 1 Hf; H to 1 Hf; N to 1 Hf", 0.04]], "structure_Å": "Hf1 0.00 0.00 2.16; C2 -2.12 0.89 2.31; C3 -2.43 2.30 2.52; H4 -1.66 3.08 2.60; C5 -3.80 2.48 2.80; H6 -4.28 3.41 3.11; C7 -4.42 1.20 2.76; H8 -5.46 0.97 3.03; C9 -3.43 0.25 2.43; H10 -3.56 -0.83 2.49; Cl11 2.17 -1.36 2.63; H12 -0.81 -1.95 1.97; N13 1.01 1.73 2.20; H14 1.48 2.32 2.89; Hf(s) 1.22 1.95 0.11; Hf(s) 2.27 -1.20 0.00; Hf(s) -1.91 0.90 -0.06; Hf(s) -0.86 -2.22 -0.02; N(s) 0.18 -0.12 0.07"}, "run_times": ["a search for a fragment's poses with the learned potential PET-MAD (94 atoms): 929 s on 16 vCPUs (Intel Xeon).", "relaxations with a learned potential, and not DFT (94 atoms): 15 s on one shared H100.", "rev-vdW-DF2 relaxation of a slab, 3 runs (80 to 94 atoms): 41 to 428 s each on 16 vCPUs (AMD EPYC).", "rev-vdW-DF2 single point on a slab, with a search for lower electronic states, 3 runs (80 to 94 atoms): 50 to 641 s each on 16 vCPUs (AMD EPYC, Intel Xeon).", "r²SCAN+rVV10 single point on a slab, with a search for lower electronic states, 2 runs (80 to 94 atoms): 185 to 278 s each on 16 vCPUs (AMD EPYC).", "optB88-vdW single point on a slab, with a search for lower electronic states, 2 runs (80 to 94 atoms): 68 to 116 s each on 16 vCPUs (AMD EPYC, Intel Xeon).", "RPBE single point on a slab, with a search for lower electronic states, 2 runs (80 to 94 atoms): 60 to 144 s each on 16 vCPUs (AMD EPYC, Intel Xeon).", "rev-vdW-DF2 force constants of an adsorbate by finite differences in the DFT code, 3 runs (94 atoms): 665 to 2,040 s each on 16 vCPUs (AMD EPYC, Intel Xeon)."]}